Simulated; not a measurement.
{"formula": "Ca2N", "space_group": "R-3m", "property": "the elastic constants, and the bulk, shear and Young's moduli", "method": {"name": "small strains, starting from the crystal as relaxed in AM05", "program": "VASP 6.6.1", "run_in": "AM05", "as_run": ["VASP strained the relaxed crystal, in AM05."], "by_quantity": ["bulk modulus: AM05, Hill's mean"], "in_general": "The cell is strained slightly along each independent direction, its atoms are relaxed, and the elastic constants are read from the stresses, in the ground state's own method and magnetic order. The moduli are Hill's means for a dense polycrystal at 0 K. They say how a perfect crystal gives at first, and nothing of when it yields or breaks. Our DFT code, VASP or ABINIT gives the forces and stresses, and our own scripts fit the constants to them. Outside our DFT code they also relax the atoms, and they correct VASP's stress for its cutoff."}, "notes": ["VASP strained the relaxed crystal, in AM05."], "caution": "Some of these results are doubtful; see the notes after them.", "values": {"bulk_modulus_in_GPa": 36, "shear_modulus_in_GPa": 16, "Young's_modulus_in_GPa": 41}, "structure": {"cell": {"a": 3.563, "c": 19.123}, "sites": [["Ca", "6c", 0, 0, 0.2683], ["N", "3a", 0, 0, 0]], "relaxed_in": "AM05", "starting_structure": "a measured one from the Crystallography Open Database"}, "notes_on_the_results": {"notes": ["Elastic constants in GPa (atoms relaxed under strains of about 2%, x along a and y in the plane of a and b): C₁₁ = 104, C₁₂ = 28.9, C₁₃ = 5.7, C₃₃ = 56.6, C₄₄ = 3.5, C₁₄ = −1.4.", "A polycrystal, by Hill's mean: bulk modulus 35.9 GPa, shear modulus 15.6 GPa, Young's modulus 40.9 GPa, Poisson's ratio 0.31. The crystal is so anisotropic that the mean is only a rough guide, since Reuss's and Voigt's bounds put the shear modulus between 7.4 and 23.8 GPa."]}, "run_times": {"this_calculation": ["The learned potential PET-OMat, finite-difference Hessian to precondition DFT's relaxation, 4 runs (3 atoms): 9 to 10 s each on 4 vCPUs (AMD EPYC), summing to 37 s.", "VASP, AM05 relaxation in a fixed cell for the elastic constants, 4 runs (3 atoms, 21×21×21 k-mesh): from 28 min to 41 min (both of those: 3 steps) on 16 vCPUs, summing to 2.2 h.", "Together these used 35 vCPU-hours."]}}